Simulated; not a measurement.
{"formula": "Lu2WO6", "space_group": "P2_12_12_1", "property": "point defect", "of": {"defect": "interstitial H"}, "method": {"name": "DD-RSH-CAM supercell at one k-point, with the atoms held where r²SCAN left them after a search in PBEsol, and corrected for its size", "program": "VASP 6.6.1, with our DFT code for the band gap and the permittivities, and pydefect 0.10.1 for the correction"}, "notes": ["Charges from +1 to −1 were calculated, in a supercell of 72 atoms whose images lie 10.3 Å apart. There, at one mean-value k-point, away from Γ, VASP relaxed eleven defect structures with PBEsol, and then, with r²SCAN, the best at each charge that the defect held. A relaxation stops, often at its first step in the second functional, once it is predicted to gain under 4 meV more in the first or 8 meV in the second, and that gain is counted. One that runs out of steps may have up to 50 meV left. The size correction (after Kumagai and Oba) uses a static permittivity of 17.1 to 19.3 by axis.", "Only its likeliest places were calculated, so a lower one may have been missed. Only the nearest neighbours are listed, so longer bonds may be left out.", "The remaining notes are on the crystal's structure and ground state.", "In a wide-gap oxide of Ti, V, Nb, Ta, Mo or W, the gap in r²SCAN is typically 0 to 15% below the measured edge of absorption, by our tests.", "With spin–orbit coupling a gap in r²SCAN is usually too narrow, so it needn't be nearer the real one than the gap without."], "caution": "Some of these results are doubtful; see the notes after them.", "values": {"host_band_gap_eV": 6.15, "stable_charges": [1, 0, -1], "transition_levels": [{"charges": "+1/0", "above_valence_band_eV": 4.43, "below_conduction_band_eV": 1.72}, {"charges": "0/-1", "above_valence_band_eV": 5.92, "below_conduction_band_eV": 0.23}]}, "structure": {"cell": {"a": 5.135, "b": 8.94, "c": 9.753}, "sites": [["Lu", "4a", 0.0147, 0.1038, 0.4674], ["Lu", "4a", 0.04, 0.2194, 0.8736], ["W", "4a", 0.0376, 0.4948, 0.3448], ["O", "4a", 0.09, 0.8421, 0.032], ["O", "4a", 0.1778, 0.6381, 0.8182], ["O", "4a", 0.1776, 0.9543, 0.302], ["O", "4a", 0.1975, 0.6412, 0.2345], ["O", "4a", 0.2345, 0.1155, 0.0699], ["O", "4a", 0.2468, 0.5896, 0.4955]], "relaxed_in": "r²SCAN", "starting_structure": "a calculated one from the Alexandria database"}, "ground_state": {"method": "r²SCAN", "program": "our DFT code", "energy_above_hull_meV_per_atom": 25, "magnetic_order": "none"}, "notes_on_the_results": {"notes": ["VASP then ran DD-RSH-CAM on three of the defect's structures and on the perfect cell, with the atoms held. Those are the states that were stable in r²SCAN or might become so, and the hybrid hasn't tested any other charge. The valence-band top is the perfect cell's highest level, moved by r²SCAN's step from its k-point to the true top, and the gap of 6.2 eV is DD-RSH-CAM's by our DFT code. These values leave out spin–orbit coupling, which narrows the ground state's gap by 0.15 eV. DD-RSH-CAM's share of exact exchange falls from 100% at short range to 22% at long range, which is the inverse of the crystal's electronic permittivity, and is half way between at 0.3 Å. Where a band edge is made of d levels whose shell isn't full, DD-RSH-CAM's gap can be far too wide: by 1 to 3 eV in the monoxides from MnO to NiO (Liu et al., 2020, J. Phys.: Condens. Matter 32, 015502). In our tests it is 0.7 eV too wide in TiO₂, whose shell is empty, and in LiCoO₂, whose cobalt has no moment, it is 6.5 eV where HSE06 gives 4.2.", "As the Fermi level rises through the gap, the defect's charge goes from +1 to 0, then −1. (+1/0) lies 4.43 eV above the valence-band top and 1.72 eV below the conduction-band bottom. (0/−1) lies 5.92 eV above the valence-band top and 0.23 eV below the conduction-band bottom.", "Counting from the valence-band top, the study from r²SCAN's energies, in HSE06's gap of 5.0 eV, has (+1/0) at 4.02 eV; (0/−1) at 4.42 eV. That puts (+1/0) 0.95 eV and (0/−1) 0.54 eV below HSE06's conduction-band bottom.", "At a charge of +1, it has 1 O at 0.99 Å. At a charge of 0, with one unpaired electron and 83% of the atoms' spin on one W, it has 1 O at 0.99 Å. At a charge of −1, it has 1 W at 1.70 Å and 1 O at 2.07 Å.", "At a charge of −1, DD-RSH-CAM leaves a force of 0.7 eV/Å, net of any in the perfect cell, on an atom, so that state might gain up to some tenths of an eV by relaxing.", "In the study in r²SCAN, the last electron at a charge of −1 is bound hardly more deeply, if at all, than one that traps itself in the perfect crystal, which gains 0.68 eV with its self-interaction avoided. So it may belong or pass to the host, and that charge may not be stable.", "The remaining notes are on the crystal's structure and ground state.", "The crystal lies 25 meV per atom above another structure of this formula, a measured one (COD 7712111) in space group P2/c.", "The ground state's band edges weren't searched for again with spin–orbit coupling, so its gap with that may be too wide."], "on_the_method": {"known_error": "This sort of defect wasn't checked systematically, but donors' levels deeper than 0.1 eV were 0.4 eV from measured ones on average, and anion vacancies' 0.2 eV."}}, "run_times": {"this_property": ["Our DFT code, r²SCAN DFPT permittivity and Born charges with their ground state (36 atoms, 24 k-points, further k-points of its own for the field's response): 66 s on 16 vCPUs (Intel Xeon).", "Our DFT code, RPA@r²SCAN dielectric matrix at one q-point with its ground state (36 atoms, 2 k-points, 1,868 empty bands, 150 eV screening cutoff): 56 s on 16 vCPUs (AMD EPYC).", "Our DFT code, DD-RSH-CAM single point (36 atoms, 18 k-points): 3.6 min on 16 vCPUs (AMD EPYC).", "Our DFT code, DD-RSH-CAM's screened stand-in single point with band energies (36 atoms, 18 k-points, bands at 3 k-points): 12 min on 16 vCPUs (Intel Xeon).", "Our DFT code, r²SCAN single point (36 atoms, 24 k-points): 34 s on 4 vCPUs (AMD EPYC).", "Our DFT code, HSE06 single point with band energies (36 atoms, 18 k-points, bands at 3 k-points): 5.7 min on 16 vCPUs (AMD EPYC).", "Our DFT code, r²SCAN single point with band energies (36 atoms, 54 k-points, bands at 4 k-points): 16 s on 16 vCPUs (AMD EPYC).", "Our DFT code, r²SCAN DFPT Γ-point phonons, permittivity and Born charges with their ground state (36 atoms, 24 k-points, further k-points of its own for the field's response): 3.0 min on 16 vCPUs (AMD EPYC).", "pydefect, finite-size charge corrections, 13 runs: 2 to 3 s each on 4 vCPUs (AMD EPYC), summing to 27 s.", "Its runs, timed or not, include those on the perfect crystal, and the semilocal search for the defect's structures."]}}